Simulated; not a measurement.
{"formula": "Bi4GeTe7", "space_group": "P-3m1", "property": "the band gap in the modified Becke–Johnson potential, a semilocal stand-in for a hybrid", "method": {"name": "the mBJ potential, starting from the crystal as relaxed in r²SCAN+rVV10", "program": "VASP 6.6.1", "run_in": "mBJ", "in_general": "Tran and Blaha's potential (2009) is made for gaps. It is self-consistent on the ground state's structure and magnetic order, without spin–orbit coupling. In our tests against measured gaps, it erred by 0.2 eV without bias for 29 common s–p semiconductors, where r²SCAN was 0.55 too low. mBJ averaged 0.7 too low for wide-gap insulators, 0.4 for empty d shells and 1.3 for copper(I). Open d shells can be far off. VASP gives the potential and its levels, and our own scripts find the band edges.", "caveats": ["The authors of mBJ fitted its two parameters to the measured band gaps of 23 solids, and this crystal may have been among them.", "The real crystal has Ge and Bi partly mixed. This is an ordered model of it."]}, "values": {"band_gap_in_mBJ_in_eV": 0.87, "excess_of_the_least_direct_gap_over_the_band_gap_in_mBJ_in_eV": 0}, "structure": {"cell": {"a": 4.359, "c": 24.436}, "sites": [["Bi", "2d", "1/3", "2/3", 0.1523], ["Bi", "2d", "1/3", "2/3", 0.4159], ["Ge", "1a", 0, 0, 0], ["Te", "1b", 0, 0, 0.5], ["Te", "2c", 0, 0, 0.2231], ["Te", "2d", "1/3", "2/3", 0.6549], ["Te", "2d", "1/3", "2/3", 0.9329]], "relaxed_in": "r²SCAN+rVV10", "starting_structure": "a calculated one from the Materials Project"}, "notes_on_the_results": {"notes": ["Band gap in mBJ, by VASP, on the structure that r²SCAN+rVV10 gave: 0.87 eV, direct, at A.", "The potential's strength c, which follows from the cell's mean of |∇ρ|/ρ, is 1.19. Becke and Johnson's own potential has c = 1.", "Band gap in r²SCAN+rVV10 itself, by our DFT code in the ground state: 0.79 eV, direct, at A."]}, "run_times": {"this_calculation": ["VASP, mBJ ground state and band-edge search (12 atoms, 98 k-points): 4.3 min on 16 vCPUs (Intel Xeon)."]}}